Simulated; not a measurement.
{"formula": "KBH4", "space_group": "P4_2/nmc", "property": "point defect", "of": {"defect": "Mn on K's site"}, "method": {"name": "r²SCAN supercell at one k-point, searched from several starting structures in PBEsol, corrected for its size, and set against HSE06's band edges", "program": "VASP 6.6.1, with our DFT code for the band edges and the permittivity, and pydefect 0.10.1 for the correction", "known_error": "Twenty-nine levels of Ti to Cu, nearly all in tetrahedral semiconductors, were 0.2 eV from measured ones on average, but both in gaps of over 3.5 eV were 0.8 too high; formation energies were 0.5 eV off for Schottky and Frenkel pairs, nearly all in halides, and a like calculation of neutral oxygen vacancies was 0.8 eV off."}, "notes": ["Charges from +6 to −2 were calculated, in a supercell of 96 atoms whose images lie 11.4 Å apart. There, at one mean-value k-point, away from Γ, VASP relaxed 58 defect structures with PBEsol, and then, with r²SCAN, the best at each charge that the defect held. A relaxation stops, often at its first step in the second functional, once it is predicted to gain under 4 meV more in the first or 8 meV in the second, and that gain is counted. One that runs out of steps may have up to 50 meV left. The size correction (after Kumagai and Oba) uses a static permittivity of 4.2 to 4.6 by axis.", "Only the nearest neighbours are listed, so longer bonds may be left out.", "The remaining notes are on the crystal's structure and ground state.", "The gap in r²SCAN is typically 20 to 30% too narrow, by our tests."], "caution": "Some of these results are doubtful; see the notes after them.", "values": {"stable_charges": null, "transition_levels": null, "formation_energy_with_fermi_level_at_valence_band_top_eV": null, "formation_energy_with_fermi_level_in_mid_gap_eV": null}, "structure": {"origin_choice": 2, "cell": {"a": 4.676, "c": 6.555}, "sites": [["K", "2a", 0.75, 0.25, 0.75], ["B", "2b", 0.75, 0.25, 0.25], ["H", "8g", 0.25, 0.5362, 0.6423]], "relaxed_in": "r²SCAN", "starting_structure": "a measured one, of the deuterated compound, from the Crystallography Open Database"}, "ground_state": {"method": "r²SCAN", "program": "our DFT code", "energy_above_hull_meV_per_atom": 0, "magnetic_order": "none"}, "notes_on_the_results": {"notes": ["The band edges are HSE06's, by our DFT code, 7.4 eV apart. Aligned by the mean electrostatic potential, HSE06's valence-band top lies 0.56 eV below r²SCAN's, and its conduction-band bottom 0.30 eV above r²SCAN's, whose gap is 6.54 eV with the supercell's settings. Unless it is said below, a deep level stays put while those edges move, so its depth changes by that edge's shift.", "The defect's levels aren't settled, since at a charge of +6 and +5 the whole cell rearranged. Started from the same rearrangement, the perfect supercell gains nothing that matters in PBEsol, so the rearrangement is the defect's own, and reaches too far for this cell.", "The study goes on without counting those runs of the defect, so none of the numbers below is settled. That leaves no calculated state at a charge of +6, though one there may be stable. It may lie far lower, so any formation energy below may be far too high, and any charge beyond those that were calculated is a guess. As the Fermi level rises through the gap, the defect's charge goes from +3 to +1, then 0, then −1, then −2. (+3/+1) lies 1.61 eV above the valence-band top and 5.79 eV below the conduction-band bottom. It takes more than one electron at once (negative U), and there the charge +2 lies 0.96 eV higher. (+1/0) lies 4.95 eV above the valence-band top and 2.45 eV below the conduction-band bottom. (0/−1) lies 6.88 eV above the valence-band top and 0.52 eV below the conduction-band bottom. (−1/−2) lies 7.00 eV above the valence-band top and 0.40 eV below the conduction-band bottom.", "At a charge of +3, with five unpaired electrons and 96% of the atoms' spin on one Mn, it has 8 H at 2.00 to 2.25 Å and 5 B at 2.43 to 3.12 Å, where K had 12 H at 2.76 to 2.79 Å and 6 B at 3.28 to 3.31 Å (of which 1 B is now 4.35 Å away and 5 H are now 3.06 to 4.17 Å away), and lies 1.1 Å off the site, and one H atom has moved 3.0 Å off its site, and two H have formed a bond of 0.88 Å. At a charge of +1, with five unpaired electrons and 96% of the atoms' spin on one Mn, it has 8 H at 1.94 to 2.13 Å and 4 B at 2.47 to 2.51 Å, where K had 12 H at 2.76 to 2.79 Å and 6 B at 3.28 to 3.31 Å (of which 2 B are now 4.15 to 4.19 Å away and 6 H are now 3.25 to 3.90 Å away), and lies 1.0 Å off the site, and one H atom has moved 2.6 Å towards the defect's site. At a charge of 0, with four unpaired electrons and 98% of the atoms' spin on one Mn, it has 6 H at 1.86 to 2.02 Å and 3 B at 2.31 to 2.44 Å, where K had 12 H at 2.76 to 2.79 Å and 6 B at 3.28 to 3.31 Å (of which 3 B are now 4.41 to 4.63 Å away and 6 H are now 3.52 to 4.16 Å away), and lies 1.6 Å off the site, and 3 H atoms have moved 0.8 to 1.0 Å towards the defect's site. At a charge of −1, with three unpaired electrons and 96% of the atoms' spin on one Mn, it has 6 H at 1.84 to 1.92 Å and 3 B at 2.30 Å, where K had 12 H at 2.76 to 2.79 Å and 6 B at 3.28 to 3.31 Å (of which 3 B are now 4.65 to 4.72 Å away and 6 H are now 3.76 to 4.40 Å away), and lies 1.6 Å off the site, and 3 H atoms have moved 0.9 to 1.0 Å towards the defect's site. At a charge of −2, with four unpaired electrons and 95% of the atoms' spin on one Mn, it has 5 H at 1.82 to 2.73 Å and 2 B at 2.18 to 2.43 Å, where K had 12 H at 2.76 to 2.79 Å and 6 B at 3.28 to 3.31 Å (of which 4 B are now 3.63 to 4.96 Å away and 7 H are now 3.55 to 4.52 Å away), and lies 1.7 Å off the site, and 4 H atoms have moved 1.3 to 1.7 Å off their sites.", "Formation energy, not settled: 3.17 eV with the Fermi level in mid-gap (−3.74 eV at the valence-band top and 3.50 eV at the conduction-band bottom), with chemical potentials, counted from the elements at 0 K, of −0.62 eV for Mn and 0.00 eV for K, in equilibrium with elemental K, solid MnB from the Materials Project and solid KB₃H from our own calculations. By these energies the crystal can't form from H₂ at 1000 K and 1 bar (−0.71 eV for H), so the growth that needs the least of that gas is taken, whether or not it is the best. Where the energy is below zero, the defect would form until it had moved the Fermi level.", "At a charge of 0 the defect can capture a hole from the valence-band top, which frees 4.95 eV. Its luminescence isn't settled, since its levels aren't, so these numbers are only for information. The atoms then rearrange, by 20.3 amu^½ Å in mass-weighted distance, and give 1.17 eV to phonons, so the emission peaks at 3.78 eV. Of that relaxation, 0.43 eV is the correction for the cell's size, mostly for the ions' polarisation beyond it. The motion and its forces are only those within the cell. An atom moves by 1.5 Å or more, so that distance is too long if a like site lies nearer. By the forces that set off that motion, the phonons' mean energy is 57 meV, and so the Huang–Rhys factor is 21. That makes the band 0.61 eV wide at half its height in the cold, and 0.68 eV at 300 K. The two states' parabolas cross 3.0 eV up, which is the classical barrier to capture without light. Any error in HSE06's gap passes into these energies.", "At a charge of +6, +5, +4 and +2 at least one starting structure didn't settle, or rearranged the whole cell, and is left out. Where Mn has a partly filled d or f shell, its levels are less sure, since r²SCAN misplaces such a shell.", "These further numbers aren't settled. States at a charge of +6 and +5 aren't counted, since the whole cell rearranged. If they are counted, then by r²SCAN's own states, at +6, +5, +4, +3, +2, +1, 0, −1 and −2, the uncounted state at a charge of +6 misses being stable by 5.02 eV, and the uncounted state at a charge of +5 misses being stable by 1.55 eV."]}, "run_times": {"this_property": ["Our DFT code, r²SCAN single point (12 atoms, 64 k-points): 6 s on 4 vCPUs (AMD EPYC).", "Our DFT code, HSE06 single point with band energies (12 atoms, 32 k-points, bands at 2 k-points): 12 s on 16 vCPUs (AMD EPYC).", "Our DFT code, r²SCAN single point with band energies (12 atoms, 180 k-points, bands at 4 k-points): 8 s on 4 vCPUs (AMD EPYC).", "Our DFT code, r²SCAN DFPT Γ-point phonons, permittivity and Born charges with their ground state (12 atoms, 64 k-points, further k-points of its own for the field's response): 12 s on 16 vCPUs (AMD EPYC).", "pydefect, finite-size charge corrections, 63 runs: 1 to 4 s each on 4 vCPUs, summing to 2.6 min.", "Its runs, timed or not, include those on the perfect crystal, and any on an element, but not those behind its hull of competing phases."]}}